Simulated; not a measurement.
{"formula": "URhAl", "space_group": "P-62m", "property": "orbital make-up of the electronic states", "method": {"name": "r²SCAN, with Löwdin's projections of the states", "program": "our DFT code", "known_error": "In our tests on 61 crystals, our DFT code and VASP agreed within 0.05 eV on a centre and 1 point on a share nine times in ten, but another choice of orbitals often changes a share by 10 to 60% of itself, and typically moves a centre by 0.1 eV, or by 0.3 for an early metal's d and 0.7 for a metal's p."}, "notes": ["Our DFT code projects the states on free atoms' orbitals, made orthogonal by Löwdin's method, and our own script averages over energy, so counts and shares are approximate.", "A shell's centre is the mean energy of the middle 80% of its filled states, over all its element's atoms, and its marks are the means around their 10% and 90% points. Its count includes its share of the bonds, so a formally empty shell has one too.", "Energies are from the Fermi level, and states are counted down to −12 eV, or −17 for U 6d and Al 3p. A shell may have gaps between its marks, so its centre is a mean and needn't be a level. Weight in a distant band can pull a mark far out, and the centre too.", "In reality the 5f states of U are much changed by spin–orbit coupling and by correlation, which are left out, so their figures are only a rough guide.", "Densities of states are of both spins, and are converged to about 5%, except beside narrow peaks and in dips. Those at the Fermi level are averaged over about 0.1 eV, so beside a steep edge they take in its tail.", "The rest of the states lies in shells that aren't named, such as most elements' outer s, or in no orbital, as between the atoms. Most metals' empty p shells aren't projected on, so their neighbours' counts and shares take in part of that weight.", "The d shell of U is wide enough to take in part of the neighbours' states, so its weight in the filled states and at the Fermi level can be too high.", "The remaining notes are on the crystal's structure and ground state.", "A partly filled 5f shell has several states in r²SCAN, and a calculation can end in one that is up to 0.1 eV per atom above the lowest, with another gap and another ranking of the magnetic orders. In our tests, r²SCAN's volumes for metals with moments on uranium ran from 4% too small to 7% too large.", "DFT can miss strong correlation in the 5f bands of uranium, so the real states at the Fermi level may be quite different.", "r²SCAN can give a metal moments that are too large, or that the real one lacks, and can choose the wrong order."], "caution": "The crystal's structure or ground state is in some doubt; see the notes after the results.", "structure": {"cell": {"a": 6.919, "c": 4.102}, "sites": [["U", "3f", 0.4237, 0, 0], ["Rh", "1a", 0, 0, 0], ["Rh", "2d", "1/3", "2/3", 0.5], ["Al", "3g", 0.7676, 0, 0.5]], "relaxed_in": "r²SCAN", "starting_structure": "a measured one from the Crystallography Open Database"}, "values": {"filled_shells": {"U 6d": {"electrons_per_atom": 2.8, "centre_eV": -2.76, "lower_mark_eV": -5.5, "upper_mark_eV": -0.5}, "U 5f": {"electrons_per_atom": 2.9, "centre_eV": -0.86, "lower_mark_eV": -2.9, "upper_mark_eV": -0.2}, "Rh 4d": {"electrons_per_atom": 8.2, "centre_eV": -3.17, "lower_mark_eV": -4.4, "upper_mark_eV": -1.8}, "Al 3p": {"electrons_per_atom": 1.9, "centre_eV": -2.81, "lower_mark_eV": -5.8, "upper_mark_eV": -0.5}}, "states_at_the_fermi_level_per_eV_per_atom": 0.77, "mean_states_per_eV_per_atom_in_ranges_from_the_fermi_level": {"−1.5 to 0 eV": 1.03, "−0.3 to 0 eV": 0.79, "0 to 0.3 eV": 1.07, "0 to 1.5 eV": 1.53}, "shares_at_the_fermi_level_percent": {"U 5f": 57, "U 6d": 18, "Al 3p": 11, "Rh 4d": 9, "the rest": 5}, "states_at_the_fermi_level_per_eV_per_atom_of_its_element": {"U 6d": 0.42, "U 5f": 1.32, "Rh 4d": 0.2, "Al 3p": 0.25}}, "ground_state": {"method": "r²SCAN", "program": "our DFT code", "energy_above_hull_meV_per_atom": 85, "magnetic_order": "antiferromagnetic"}, "notes_on_the_results": {"notes": ["Within 1.5 eV of the Fermi level the density of states, per eV and atom and averaged over about 0.1 eV, is highest (2.87) at the upper end of that range. Within 1.5 eV of the Fermi level it is lowest (0.40) at −1.35 eV.", "The remaining notes are on the crystal's structure and ground state.", "The ground state's moments on uranium are the spins alone, without the orbital moments that spin–orbit coupling brings. The real moments on uranium, and their order, may be quite different, and in many such metals they vanish.", "In its magnetic order, a distortion strains the crystal by up to 0.3% and shifts atoms by up to 0.02 Å, which is averaged out in the structure that is given."]}, "run_times": {"this_property": ["Our DFT code, r²SCAN single point with density of states (18 atoms, 180 k-points, 968-point k-mesh for the density of states, spin-polarised): 2.4 min on 16 vCPUs (AMD EPYC)."]}}